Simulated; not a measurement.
{"formula": "NaCa2MnCl8", "space_group": "P2/m", "property": "effective masses", "method": {"name": "r²SCAN+U+rVV10 without spin–orbit coupling or phonons, as the bare bands' conductivity masses, averaged over each edge's carriers at 300 K", "program": "The DFT code and BoltzTraP2 26.3.1"}, "notes": ["A carrier's mass is the harmonic mean over directions.", "The distance to the next band is the least at one k-point, among the states within 0.1 eV of the edge.", "The moments are held in their order, which a real crystal may have lost at 300 K. Another order, even of nearly the same energy, can halve or double a heavy mass.", "Values are capped at 50 mₑ. A heavier mass is only rough, and the interpolation's noise can make it far too light.", "These masses can depend strongly on the U, and with the same U two codes differed by a quarter in one of our tests. Real carriers in such a crystal may hop as small polarons, which are left out.", "The remaining notes are on the crystal's structure and ground state.", "In our tests on five chlorides and bromides, the gap in r²SCAN with a U was up to 1.5 eV too narrow.", "r²SCAN+U+rVV10 can choose the wrong magnetic order, or give one to a crystal that really has none."], "caution": "Some of these results are doubtful; see the notes after them.", "structure": {"cell": {"a": 5.941, "b": 7.94, "c": 6.427, "beta": 91.32}, "sites": [["Na", "1a", 0, 0, 0], ["Ca", "2l", 0.5, 0.2549, 0.5], ["Mn", "1b", 0, 0.5, 0], ["Cl", "2m", 0.2726, 0, 0.6697], ["Cl", "2n", 0.2441, 0.5, 0.6651], ["Cl", "4o", 0.2277, 0.2891, 0.1403]], "relaxed_in": "r²SCAN+U+rVV10 (U = 1.7 eV on Mn)", "starting_structure": "a calculated one from the Alexandria database"}, "values": {"electron_mass_mₑ": 26, "electron_masses_by_direction_mₑ": {"along b": 9.3, "at 2° from the normal to the bc plane": "over 50", "at 2° from c": "over 50"}, "electron_density_of_states_mass_mₑ": 14, "effective_density_of_conduction_states_at_300_K_per_cm3": 1.3e+21, "distance_to_the_next_conduction_band_of_its_spin_eV": 2.55, "hole_mass_mₑ": 18, "hole_masses_by_direction_mₑ": {"along c": 9.2, "along a": 23, "along b": "over 50"}, "hole_density_of_states_mass_mₑ": 11, "effective_density_of_valence_states_at_300_K_per_cm3": 9.7e+20, "distance_to_the_next_valence_band_of_its_spin_eV": 0.0}, "ground_state": {"method": "r²SCAN+U+rVV10", "program": "dft", "energy_above_hull_meV_per_atom": 40, "magnetic_order": "antiferromagnetic"}, "notes_on_the_results": {"notes": ["Electrons: 9.33 mₑ along b, 130 at 2° from the normal to the bc plane and 1200 at 2° from c, with a harmonic mean of 25.9. Their density-of-states mass, with all bands and valleys, is 14.2 mₑ. At the edge's own wavevector, the next band of its spin lies 2.69 eV higher. Among the states within 0.1 eV of the edge, that vertical distance falls to about 2.55 eV.", "Holes: 9.25 mₑ along c, 23.3 along a and 65 along b, with a harmonic mean of 18.0. Their density-of-states mass, with all bands and valleys, is 11.4 mₑ. At the edge's own wavevector, the next band of its spin lies 0.25 eV lower. Among the states within 0.1 eV of the edge, that vertical distance falls to zero.", "The gap of these bands, 1.05 eV, is well under HSE06's, 2.14, but HSE06 can overstate the gaps of such compounds, so either may be the nearer.", "The magnetic cell is twice as large as the crystal's primitive cell. That folds the bands, so the next band can be the same one, brought from another wavevector."], "on_the_method": {"known_error": "We have no test on magnets or on bands as narrow as its electrons' and holes', whose masses depend strongly on the functional and the U, and whose real carriers often hop as small polarons."}}, "run_times": {"this_property": ["r²SCAN+U+rVV10 single point with band energies, 6 runs (24 atoms, 72 k-points, spin-polarised): from 21 s (bands at 1 k-point) to 1.9 min (bands at 320 k-points) on 16 vCPUs, summing to 7.0 min.", "BoltzTraP2, band interpolation and Boltzmann transport (24 atoms, 18 bands, 269 irreducible k-points): 5 s on 4 vCPUs (AMD EPYC).", "Together these used 1.9 vCPU-hours."]}}